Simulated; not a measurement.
{"formula": "GeAs", "space_group": "C2/m", "property": "orbital make-up of the electronic states", "method": {"name": "r²SCAN+rVV10, with Löwdin's projections of the states", "program": "our DFT code", "known_error": "In our tests on 61 crystals, our DFT code and VASP agreed within 0.05 eV on a centre and 1 point on a share nine times in ten, but another choice of orbitals often changes a share by 10 to 60% of itself, and typically moves a centre by 0.1 eV, or by 0.3 for an early metal's d and 0.7 for a metal's p."}, "notes": ["Our DFT code projects the states on free atoms' orbitals, made orthogonal by Löwdin's method, and our own script averages over energy, so counts and shares are approximate.", "A shell's centre is the mean energy of the middle 80% of its filled states, over all its element's atoms, and its marks are the means around their 10% and 90% points. Its count includes its share of the bonds, so a formally empty shell has one too.", "Energies are from the valence-band top, and states are counted down to −17 eV. A shell may have gaps between its marks, so its centre is a mean and needn't be a level. Weight in a distant band can pull a mark far out, and the centre too.", "The shares of the highest filled and the lowest empty state are means over any states that are degenerate with them. Those within 0.3 eV can differ, since a flatter band nearby can outweigh that state.", "The rest of the states lies in shells that aren't named, such as most elements' outer s, or in no orbital, as between the atoms."], "caution": "The crystal's structure or ground state is in some doubt; see the notes after the results.", "structure": {"cell": {"a": 15.96, "b": 3.784, "c": 9.614, "beta": 102.83}, "sites": [["Ge", "4i", 0.0678, 0, 0.0902], ["Ge", "4i", 0.2576, 0, 0.7117], ["Ge", "4i", 0.3713, 0, 0.578], ["As", "4i", 0.034, 0, 0.3303], ["As", "4i", 0.3426, 0, 0.317], ["As", "4i", 0.3433, 0, 0.9561]], "relaxed_in": "r²SCAN+rVV10", "starting_structure": "a calculated one from the Materials Project"}, "values": {"filled_shells": {"Ge 4s": {"electrons_per_atom": 1.3, "centre_eV": -9.36, "lower_mark_eV": -13.3, "upper_mark_eV": -5.1}, "Ge 4p": {"electrons_per_atom": 2.5, "centre_eV": null, "lower_mark_eV": null, "upper_mark_eV": -1.6}, "As 4s": {"electrons_per_atom": 1.7, "centre_eV": -10.75, "lower_mark_eV": -13.3, "upper_mark_eV": -4.3}, "As 4p": {"electrons_per_atom": 3.4, "centre_eV": -3.37, "lower_mark_eV": -7.9, "upper_mark_eV": -1.4}}, "shares_within_0.3_eV_of_the_valence_band_top_percent": {"As 4p": 54, "Ge 4p": 30, "As 4s": 10, "Ge 4s": 4, "the rest": 2}, "shares_within_0.3_eV_of_the_conduction_band_bottom_percent": {"As 4p": 41, "Ge 4s": 27, "Ge 4p": 18, "As 4s": 8, "the rest": 6}, "shares_of_the_highest_filled_state_percent": {"As 4p": 55, "Ge 4p": 29, "As 4s": 10, "Ge 4s": 4, "the rest": 2}, "shares_of_the_lowest_empty_state_percent": {"As 4p": 28, "As 4s": 24, "Ge 4s": 23, "Ge 4p": 20, "the rest": 5}}, "ground_state": {"method": "r²SCAN+rVV10", "program": "our DFT code", "energy_above_hull_meV_per_atom": 0, "magnetic_order": "none"}, "notes_on_the_results": {"notes": ["Part of Ge 4p lies far down, among the s bands, which pull its lower mark down to −11.5 eV, and can pull its centre too, which comes out at −4.52 eV, so neither is given as a value.", "The remaining notes are on the crystal's structure and ground state.", "At its size, the gap in r²SCAN+rVV10 is typically 20 to 40% too narrow, by our tests, and can be under half the real one."]}, "run_times": {"this_property": ["Our DFT code, r²SCAN+rVV10 single point with density of states (12 atoms, 192 k-points, 1,350-point k-mesh for the density of states): 44 s on 16 vCPUs (AMD EPYC)."]}}